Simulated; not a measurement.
{"formula": "Na2CaVO(PO4)2", "space_group": "Pnma", "property": "electric field gradients and quadrupole couplings", "method": {"name": "r²SCAN+U (U = 1 eV on V)", "program": "dft", "known_error": "In our tests on 74 crystals, none a known magnet or with a U, 83 quadrupole couplings lay typically 10% from the measured ones, but small ones can be far off, and in four salts with nearly degenerate d orbitals Fe's Mössbauer splittings were mostly 1.6 to 3 times too large."}, "notes": ["The gradients are for atoms at rest. Vzz is the tensor's principal value of largest size. A coupling is the size of eQVzz/h, for the isotope's tabulated quadrupole moment Q (Stone, IAEA, INDC(NDS)-0833, 2021). A site's number counts its element's sites in the structure's order.", "The gradients are those of the magnetic state, whose order, uneven filling of the orbitals or slight distortion can give a site a gradient or an asymmetry that the structure's symmetry forbids. Where it makes a site's atoms differ, the largest is given. An NQR line leaves out the hyperfine field of that order, which would split it.", "The remaining notes are on the crystal's structure and ground state.", "r²SCAN+U can choose the wrong magnetic order, or give one to a crystal that really has none.", "A U can give moments to a compound with one d electron that really has none, as it does the metal SrVO₃, and VO₂, whose ions really pair."], "caution": "Some of these results are doubtful; see the notes after them.", "structure": {"cell": {"a": 10.51, "b": 6.565, "c": 10.047}, "sites": [["Na", "8d", 0.2134, 0.003, 0.1343], ["Ca", "4c", 0.0603, 0.25, 0.4109], ["V", "4c", 0.0329, 0.25, 0.8068], ["P", "4c", 0.321, 0.25, 0.9181], ["P", "4c", 0.4098, 0.25, 0.3639], ["O", "4c", 0.1105, 0.25, 0.6682], ["O", "4c", 0.1746, 0.25, 0.9359], ["O", "4c", 0.2745, 0.25, 0.3056], ["O", "4c", 0.3559, 0.25, 0.7697], ["O", "4c", 0.4073, 0.25, 0.5162], ["O", "8d", 0.0122, 0.5646, 0.8088], ["O", "8d", 0.124, 0.564, 0.4883]], "relaxed_in": "r²SCAN+U (U = 1 eV on V)", "starting_structure": "a measured one from the Crystallography Open Database"}, "values": {"sites": {"Na": {"Vzz_1e21_V_per_m2": -1.04, "asymmetry": 0.48, "Vzz_axis": "at 31° to its shortest bond (to O)", "isotope": "23Na", "quadrupole_coupling_size_MHz": 2.61, "highest_NQR_line_MHz": 1.35}, "Ca": {"Vzz_1e21_V_per_m2": -3.41, "asymmetry": 0.63, "isotope": "43Ca", "quadrupole_coupling_size_MHz": 3.37, "highest_NQR_line_MHz": 0.691}, "V": {"Vzz_1e21_V_per_m2": -3.23, "asymmetry": 0.38, "isotope": "51V", "quadrupole_coupling_size_MHz": 4.06, "highest_NQR_line_MHz": 0.858}, "P1": {"Vzz_1e21_V_per_m2": -1.21, "asymmetry": 0.87}, "P2": {"Vzz_1e21_V_per_m2": -1.98, "asymmetry": 0.62}, "O1": {"Vzz_1e21_V_per_m2": -1.96, "asymmetry": 0.79, "isotope": "17O", "quadrupole_coupling_size_MHz": 1.21, "highest_NQR_line_MHz": 0.332}, "O2": {"Vzz_1e21_V_per_m2": 8.92, "asymmetry": 0.5, "isotope": "17O", "quadrupole_coupling_size_MHz": 5.52, "highest_NQR_line_MHz": 1.59}, "O3": {"Vzz_1e21_V_per_m2": 8.95, "asymmetry": 0.04, "isotope": "17O", "quadrupole_coupling_size_MHz": 5.54, "highest_NQR_line_MHz": 1.66}, "O4": {"Vzz_1e21_V_per_m2": 9.04, "asymmetry": 0.32, "isotope": "17O", "quadrupole_coupling_size_MHz": 5.6, "highest_NQR_line_MHz": 1.65}, "O5": {"Vzz_1e21_V_per_m2": 9.16, "asymmetry": 0.0, "isotope": "17O", "quadrupole_coupling_size_MHz": 5.67, "highest_NQR_line_MHz": 1.7}, "O6": {"Vzz_1e21_V_per_m2": 9.33, "asymmetry": 0.39, "isotope": "17O", "quadrupole_coupling_size_MHz": 5.78, "highest_NQR_line_MHz": 1.68}, "O7": {"Vzz_1e21_V_per_m2": 7.36, "asymmetry": 0.06, "isotope": "17O", "quadrupole_coupling_size_MHz": 4.55, "highest_NQR_line_MHz": 1.37}}}, "ground_state": {"method": "r²SCAN+U", "program": "dft", "energy_above_hull_meV_per_atom": 0, "magnetic_order": "ferromagnetic", "kind_of_order_is_decided_in_this_method": false}, "notes_on_the_results": {"notes": ["Where the asymmetry is near 1, Vzz's sign and axis say little.", "The remaining notes are on the crystal's structure and ground state.", "The magnetic order is undecided, since the lowest states are too close to rank with confidence.", "The electrons with a U may settle in several states, and this is the lowest that a search found in this cell."]}, "run_times": {"this_property": ["r²SCAN+U single point with electric field gradients (60 atoms, 54 k-points, spin-polarised): 71 s on 16 vCPUs (AMD EPYC)."]}}